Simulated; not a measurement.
{"formula": "CuCrHfS4", "space_group": "Imma", "property": "refractive index and optical absorption", "method": {"name": "r²SCAN by independent particles, moved to HSE06's gap, without excitons, local fields, phonons or spin–orbit coupling", "program": "dft", "known_error": "We have no test on magnets, and in our tests on 54 other crystals with direct gaps over 1.2 eV, it missed the refractive index measured below the gap by 3% on average."}, "notes": ["HSE06 can open a false gap in a magnetic chalcogenide, pnictide or intermetallic compound of V, Cr, Fe, Co or Ni that is really a metal, or make a real gap far too wide: in one of our tests three times the measured one.", "The onsets share the error of HSE06's gap. In our tests on 44 magnetic insulators of 3d metals, HSE06 missed the measured gap, mostly an edge of absorption, by 0.7 eV on average, and was usually too wide.", "The remaining notes are on the crystal's structure and ground state.", "r²SCAN can choose the wrong magnetic order, or give one to a crystal that really has none."], "caution": "Some of these results are doubtful; see the notes after them.", "structure": {"cell": {"a": 7.211, "b": 7.183, "c": 10.086}, "sites": [["Cu", "4e", 0, 0.25, 0.6201], ["Cr", "4a", 0, 0, 0], ["Hf", "4c", 0.25, 0.25, 0.25], ["S", "8h", 0, 0.0028, 0.2425], ["S", "8i", 0.2301, 0.25, 0.9995]], "relaxed_in": "r²SCAN", "starting_structure": "a calculated one from the Materials Project"}, "values": {"refractive_index_at_long_wavelengths": 3.11, "electronic_permittivity": 9.66, "refractive_index_at_589_nm": 3.63, "refractive_index_at_589_nm_by_polarisation": {"along a": 3.92, "along b": 3.46, "along c": 3.53}, "birefringence_at_long_wavelengths": 0.11, "birefringence_at_589_nm": 0.456, "abbe_number": null, "onset_of_direct_absorption_at_1_per_μm_eV": 1.17, "onset_above_band_gap_eV": 0.06, "onset_of_direct_absorption_at_10_per_μm_eV": 2.13, "direct_absorption_at_589_nm_per_μm": 9.5, "efficiency_of_an_ideal_solar_cell_0.5_μm_thick_by_direct_absorption_percent": 30.7}, "ground_state": {"method": "r²SCAN", "program": "dft", "energy_above_hull_meV_per_atom": 0, "magnetic_order": "antiferromagnetic"}, "notes_on_the_results": {"notes": ["Every transition is moved up by 0.63 eV, which makes the least direct gap 1.11 eV, as in HSE06. That is also its band gap.", "The transition across r²SCAN's least direct gap is weak: its Kane energy 2|p|²/m is 0.34 eV, as a mean over polarisations (0.14 along a, 0.00 along b and 0.90 along c). That is summed over the 2 transitions within about 0.03 eV of the lowest. The first transition at that point whose mean Kane energy is 1 eV or more lies 0.85 eV higher.", "Some polarisation reaches 1 per μm at 1.13 eV, and at 1.40 eV all of them do, a spread of 0.27 eV. By axis, it is first reached at 1.40 eV along a, 1.16 eV along b and 1.13 eV along c.", "Up to 8 eV, the mean ε₂, smoothed, has peaks of 11 at 3.1 eV and 6.8 at 5.9 eV.", "Light of 589 nm lies above the direct gap, so the index there is the real part of a complex one, which we haven't tested and which can change fast with the wavelength. The mean index rises by 0.0965 from 656 to 486 nm, for an Abbe number of 27.4, which doesn't count, since the crystal absorbs at or near those wavelengths.", "Sunlight (AM1.5G) offers 44.1 mA/cm² above the band gap of 1.11 eV, of which a film 500 nm thick on a mirror, with no reflection at its front, absorbs 40.9. With only the radiative loss of a perfect absorber with that gap, a film's efficiency would be 30.7%. That is as uncertain as the absorption near the edge.", "The shift exceeds the gap that it corrects, so the strength of the absorption near the edge is uncertain. Where that absorption is strong, the index is uncertain too, even at long wavelengths. In a magnet one shift for all transitions is crude, and those within an ion's own shell, which colour many such crystals, are missing.", "The remaining notes are on the crystal's structure and ground state.", "Without a U, the gap in r²SCAN of a compound with moments on an open d shell can be several times too narrow."]}, "run_times": {"this_property": ["HSE06 single point with band energies (28 atoms, 18 k-points, bands at 2 k-points, spin-polarised): 81 s on 32 vCPUs (AMD EPYC).", "r²SCAN single point with independent-particle optics, 2 runs (28 atoms, 72 k-points, spin-polarised): 78 s (1 k-point for the optics, 74 empty bands) and 26 min (142 empty bands) on 16 vCPUs (AMD EPYC).", "Together these used 7.9 vCPU-hours."]}}